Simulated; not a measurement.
{"formula": "MgZnO2", "space_group": "P3m1", "property": "surface energy and band edges", "of": {"face": "(0 0 0 1)", "terminations": ["Zn, with O at 0.61 Å beneath it as cut", "O, with Mg at 0.55 Å beneath it as cut"]}, "method": {"name": "r²SCAN on a slab", "program": "dft"}, "notes": ["The cut breaks 10.9 Zn–O (1.98 Å) bonds per nm², for the two new faces together.", "The slab's two sides differ, so its energy and stress are their means, and any pair of numbers is in the order of the terminations.", "The slab is bare and stoichiometric. A learned potential (PET-OMat) chose its cut.", "The remaining notes are on the crystal's structure and ground state.", "The gap of an oxide of Zn, Cd, In or tetravalent Sn in r²SCAN is often half the real one."], "caution": "Some of these results are doubtful; see the notes after them.", "values": {"mean_surface_energy_J_per_m2": null, "ionisation_energy_eV": null, "electron_affinity_eV": null}, "structure": {"cell": {"a": 3.261, "c": 5.128}, "sites": [["Mg", "1a", 0, 0, 0], ["Zn", "1b", "1/3", "2/3", 0.4939], ["O", "1a", 0, 0, 0.6131], ["O", "1b", "1/3", "2/3", 0.1078]], "relaxed_in": "r²SCAN", "starting_structure": "a calculated one from the Materials Project", "slab": {"atoms": 16, "thickness_A": 20.5, "surface_cell": {"a": 3.26, "b": 3.26, "gamma": 120.0}}}, "ground_state": {"method": "r²SCAN", "program": "dft", "energy_above_hull_meV_per_atom": 53, "magnetic_order": "none"}, "notes_on_the_results": {"notes": ["As cut, the slab has an electric field inside, from a polar cut or from charge that passes between its sides, and it wasn't relaxed. Another termination of this face needn't have one. Such a field tilts a slab's levels, and makes its energy depend on its thickness. So its figures are unreliable, and none is given as a value."], "on_the_method": {"known_error": "None applies, since it gives no value."}}, "run_times": {"this_property": ["The learned potential PET-OMat, first guess at the structure, which DFT may not use (4 atoms): 10 s on 4 vCPUs (Intel Xeon).", "The learned potential PET-OMat, screening and relaxations of candidate slabs, 4 runs (at most 128 atoms): from 20 s (1 face) to 4.9 min (12 faces) on 16 vCPUs (AMD EPYC), summing to 6.4 min.", "r²SCAN single point, 6 runs (cell with vacuum): from 17 s (32 atoms, 28 k-points) to 2.1 min (36 atoms, 153 k-points) on 16 vCPUs (AMD EPYC), summing to 3.9 min.", "r²SCAN single point, 11 runs: from 5 s (4 atoms, 245 k-points) to 66 s (4 atoms, 4,131 k-points) on 4 vCPUs, summing to 3.9 min.", "r²SCAN relaxation in a fixed cell, 2 runs (cell with vacuum, 4 steps): 26 s (24 atoms, 20 k-points) and 37 s (28 atoms, 12 k-points) on 4 vCPUs.", "r²SCAN relaxation in a fixed cell, 2 runs (cell with vacuum, 4 steps): 17 s (32 atoms, 20 k-points) and 26 s (44 atoms, 12 k-points) on 16 vCPUs (AMD EPYC).", "r²SCAN single point with band energies, 2 runs (cell with vacuum): 39 s (32 atoms, 28 k-points, bands at 37 k-points) and 73 s (44 atoms, 16 k-points, bands at 38 k-points) on 16 vCPUs (AMD EPYC).", "r²SCAN single point with band energies, 2 runs (4 atoms, bands at 1 k-point): 5 s (240 k-points) and 6 s (196 k-points) on 4 vCPUs (AMD EPYC).", "HSE06 single point (4 atoms, 240 k-points): 5 s on 16 vCPUs (AMD EPYC).", "HSE06 single point, 2 runs (cell with vacuum): 81 s (24 atoms, 12 k-points) and 2.3 min (28 atoms, 9 k-points) on 16 vCPUs (AMD EPYC).", "Together these used 4.8 vCPU-hours.", "These runs were for 4 cuts of its faces together."]}}